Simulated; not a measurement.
{"formula": "Zr2FeNiSb2", "space_group": "R3m", "property": "phonon spectrum", "method": {"name": "harmonic phonons by finite displacements in r²SCAN", "program": "The DFT code for the forces and phonopy 4.13 for the interpolation, with our own scripts for the force constants and sums", "known_error": "In our tests of r²SCAN on insulators without moments, the highest optical frequency at Γ, without any longitudinal shift, was typically 1.3% from the measured one (91 crystals) and the entropy at 298 K 1.2% (62), with nine in ten within about 6 and 4%, but one soft polar mode was 30% too low."}, "notes": ["The force constants are from frozen waves at 8 distinct wavevectors, on a superlattice that is at least 17 Å across.", "The LO–TO splitting is from Born charges and ε∞ found by perturbation theory with r²SCAN.", "The optical frequencies at Γ are without the shift of the longitudinal modes.", "The sums over the modes are given whether or not the crystal survives to each temperature, and leave out anharmonicity and thermal expansion.", "An instability between the calculated wavevectors could be missed, as could a weak one to a uniform strain.", "The Debye temperature is that of a Debye spectrum with the same mean frequency, and can lie far from the usual one, which rests on the sound waves.", "The dispersion's lines are in the reciprocal axes of the conventional cell, and run from Γ up to the wave that doubles the primitive cell. A point with * is interpolated, which is least sure for the lowest branches, and can make a real mode imaginary. At ζ = 0 the longitudinal modes have their shift for that direction.", "Wavevectors q are in the reciprocal axes of the conventional cell.", "The values leave out spin–orbit coupling."], "caution": "The crystal's structure or ground state is in some doubt; see the notes after the results.", "values": {"has_imaginary_modes": false, "highest_frequency_cm-1": 303, "optical_frequencies_at_gamma_cm-1": [130, 130, 166, 166, 169, 198, 206, 206, 208, 218, 218, 219, 241, 241, 264], "highest_longitudinal_frequency_at_gamma_cm-1": 302, "frequencies_at_zone_boundary_cm-1": {"q = (0, 0, 3/2)": [76, 76, 80, 80, 115, 125, 183, 183, 190, 203, 203, 204, 219, 219, 241, 241, 245, 303], "q = (0, 1/2, 1)": [99, 109, 111, 128, 129, 166, 167, 168, 180, 192, 201, 210, 224, 228, 234, 235, 246, 286], "q = (1/2, 0, 1/2)": [112, 118, 120, 122, 126, 128, 169, 184, 191, 196, 199, 212, 217, 221, 235, 236, 244, 289]}, "dispersion_cm-1": {"(ζ, 0, 0)": {"ζ = 0": [0, 0, 0, 130, 130, 166, 167, 169, 198, 206, 206, 208, 218, 219, 219, 241, 264, 294], "ζ = 3/8*": [98, 101, 106, 127, 130, 152, 166, 169, 187, 200, 205, 213, 218, 221, 234, 236, 242, 293], "ζ = 3/4": [74, 74, 96, 129, 145, 156, 163, 163, 185, 192, 203, 210, 220, 220, 229, 239, 265, 295], "ζ = 9/8*": [55, 68, 98, 101, 107, 154, 168, 181, 191, 198, 203, 210, 219, 219, 228, 241, 269, 293], "ζ = 3/2": [99, 109, 111, 128, 129, 166, 167, 168, 180, 192, 201, 210, 224, 228, 234, 235, 246, 286]}, "(ζ, ζ, 0)": {"ζ = 0": [0, 0, 0, 130, 130, 166, 167, 169, 198, 206, 206, 208, 218, 219, 219, 241, 264, 294], "ζ = 1/6*": [71, 89, 113, 115, 129, 150, 168, 179, 187, 199, 201, 212, 215, 224, 231, 239, 249, 295], "ζ = 1/4": [94, 103, 107, 128, 154, 156, 163, 175, 182, 188, 199, 212, 223, 228, 232, 241, 245, 281], "ζ = 1/3*": [100, 113, 114, 137, 138, 150, 160, 170, 187, 196, 203, 210, 222, 227, 233, 246, 249, 268], "ζ = 1/2": [99, 109, 111, 128, 129, 166, 167, 168, 180, 192, 201, 210, 224, 228, 234, 235, 246, 286]}, "(0, 0, ζ)": {"ζ = 0": [0, 0, 0, 130, 130, 166, 166, 169, 200, 206, 206, 209, 218, 218, 229, 241, 241, 302], "ζ = 3/8*": [20, 20, 32, 125, 125, 167, 169, 169, 198, 206, 206, 207, 218, 218, 233, 241, 241, 302], "ζ = 3/4*": [40, 40, 63, 112, 112, 159, 176, 176, 192, 205, 205, 205, 219, 219, 239, 241, 241, 302], "ζ = 9/8*": [59, 59, 93, 96, 96, 143, 181, 181, 190, 204, 204, 204, 219, 219, 241, 241, 244, 303], "ζ = 3/2": [76, 76, 80, 80, 115, 125, 183, 183, 190, 203, 203, 204, 219, 219, 241, 241, 245, 303]}}, "density_of_states": {"bin_width_cm-1": 20, "percent_of_modes": [0, 0, 1, 2, 4, 11, 8, 6, 10, 12, 16, 15, 6, 2, 5, 0]}, "mean_frequency_cm-1": 182, "mean_frequency_by_element_cm-1": {"Zr": 180, "Fe": 236, "Ni": 191, "Sb": 154}, "debye_temperature_of_the_mean_frequency_K": 350, "widest_gap_cm-1": 0, "zero_point_energy_meV_per_atom": 33.9, "vibrational_free_energy_meV_per_atom": {"50 K": 34, "100 K": 31, "200 K": 15, "298 K": -12, "600 K": -136, "1000 K": -360}, "vibrational_entropy_J_per_K_mol_atoms": {"50 K": 2.0, "100 K": 8.7, "200 K": 21.5, "298 K": 30.5, "600 K": 47.3, "1000 K": 59.9}, "isochoric_heat_capacity_J_per_K_mol_atoms": {"50 K": 5.2, "100 K": 14.6, "200 K": 21.5, "298 K": 23.3, "600 K": 24.5, "1000 K": 24.8}, "isochoric_specific_heat_at_298_K_J_per_g_K": 0.258, "mean_on_site_force_constant_N_per_m": {"Zr": 188, "Fe": 192, "Ni": 131, "Sb": 188}, "rms_displacement_along_one_axis_at_298_K_Å": {"Zr": 0.063, "Fe": 0.062, "Ni": 0.07, "Sb": 0.063}, "rms_displacement_along_one_axis_at_0_K_Å": {"Zr": 0.034, "Fe": 0.038, "Ni": 0.04, "Sb": 0.032}, "rms_displacement_by_axis_at_298_K_Å": {"Zr": {"c": 0.063, "perpendicular to c": 0.064}, "Fe": {"c": 0.064, "perpendicular to c": 0.06}, "Ni": {"c": 0.067, "perpendicular to c": 0.071}, "Sb": {"c": 0.063, "perpendicular to c": 0.063}}}, "structure": {"cell": {"a": 4.32, "c": 20.992}, "sites": [["Zr", "3a", 0, 0, 0], ["Zr", "3a", 0, 0, 0.4947], ["Fe", "3a", 0, 0, 0.1198], ["Ni", "3a", 0, 0, 0.6233], ["Sb", "3a", 0, 0, 0.2454], ["Sb", "3a", 0, 0, 0.7497]], "relaxed_in": "r²SCAN", "starting_structure": "a calculated one, made by putting other elements into a structure from the Materials Project or the Crystallography Open Database and relaxing it with the learned potential PET-OMat"}, "ground_state": {"method": "r²SCAN", "program": "dft", "energy_above_hull_meV_per_atom": 0, "magnetic_order": "none"}, "notes_on_the_results": {"notes": ["The zone's boundary is listed only where a wave doubles the cell. The softest mode there has 42% of its kinetic energy on Sb, 36% on Zr and 18% on Fe, and moves the atoms mostly perpendicular to c.", "The spectrum has no gap wider than 6 cm⁻¹.", "The remaining notes are on the crystal's structure and ground state.", "Without spin–orbit coupling, a narrow gap in r²SCAN of a compound of Sb, Te, Hg or Tl can be too wide as well as too narrow."]}, "run_times": {"this_property": ["r²SCAN single point, 13 runs (6 atoms, 256 k-points): 13 to 28 s each on 4 vCPUs (AMD EPYC), summing to 5.5 min.", "r²SCAN single point, 72 runs: from 9 s (12 atoms, 128 k-points) to 60 s (24 atoms, 64 k-points) on 16 vCPUs, summing to 36 min.", "r²SCAN DFPT permittivity and Born charges with their ground state (6 atoms, 196 k-points, further k-points of its own for the field's response): 12 s on 16 vCPUs (AMD EPYC).", "phonopy, phonon spectrum and thermal properties from given force constants (6 atoms): 2 s on 4 vCPUs (Intel Xeon).", "phonopy, phonon density of states from given force constants (6 atoms): 2 s on 4 vCPUs (Intel Xeon).", "phonopy, phonon dispersion from given force constants (6 atoms): 2 s on 4 vCPUs (Intel Xeon).", "Together these used 10 vCPU-hours."]}}